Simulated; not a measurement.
{"formula": "RbAuTe", "space_group": "Pmma", "property": "effective masses", "method": {"name": "r²SCAN+rVV10 without spin–orbit coupling or phonons, as the bare bands' conductivity masses, averaged over each edge's carriers at 300 K", "program": "The DFT code and BoltzTraP2 26.3.1", "known_error": "In our tests against HSE06 with spin–orbit coupling, r²SCAN's mean masses were 8% off for the electrons of 12 semiconductors and 13% off for the holes of nine, which were mostly too light."}, "notes": ["A carrier's mass is the harmonic mean over directions.", "The distance to the next band is the least at one k-point, among the states within 0.1 eV of the edge.", "Spin–orbit coupling on its heavy atoms can change the masses markedly.", "The remaining notes are on the crystal's structure and ground state.", "Without spin–orbit coupling, a narrow gap in r²SCAN+rVV10 of a compound of Sb, Te, Hg or Tl can be too wide as well as too narrow.", "With spin–orbit coupling a gap in r²SCAN+rVV10 is usually too narrow, so it needn't be nearer the real one than the gap without."], "structure": {"cell": {"a": 5.821, "b": 5.03, "c": 7.258}, "sites": [["Rb", "2e", 0.25, 0, 0.2913], ["Au", "2b", 0, 0.5, 0], ["Te", "2f", 0.25, 0.5, 0.6991]], "relaxed_in": "r²SCAN+rVV10", "starting_structure": "a measured one from the Crystallography Open Database"}, "values": {"electron_mass_mₑ": 0.41, "electron_masses_by_direction_mₑ": {"along a": 0.2, "along b": 0.86, "along c": 0.87}, "electron_density_of_states_mass_mₑ": 0.58, "effective_density_of_conduction_states_at_300_K_per_cm3": 1.1e+19, "conduction_bottom_at": "Γ", "distance_to_the_next_conduction_band_eV": 0.99, "hole_mass_mₑ": 0.62, "hole_masses_by_direction_mₑ": {"along a": 0.53, "along b": 0.59, "along c": 0.76}, "hole_density_of_states_mass_mₑ": 0.75, "effective_density_of_valence_states_at_300_K_per_cm3": 1.6e+19, "valence_top_at": "Γ", "distance_to_the_next_valence_band_eV": 0.3}, "ground_state": {"method": "r²SCAN+rVV10", "program": "dft", "energy_above_hull_meV_per_atom": 0, "magnetic_order": "none"}, "run_times": {"this_property": ["r²SCAN+rVV10 single point with band energies (6 atoms, 48 k-points, bands at 54 k-points): 13 s on 4 vCPUs (AMD EPYC).", "r²SCAN+rVV10 single point with band energies, 5 runs (6 atoms, 48 k-points): from 7 s (bands at 255 k-points) to 13 s (bands at 158 k-points) on 16 vCPUs, summing to 51 s.", "BoltzTraP2, band interpolation and Boltzmann transport (6 atoms, 3 bands, 686 irreducible k-points): 25 s on 4 vCPUs (Intel Xeon).", "Together these used 16 vCPU-minutes."]}}